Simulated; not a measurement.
{"formula": "Na3NpS4", "space_group": "P2/c", "property": "magnetic ground state among collinear orders", "method": {"name": "r²SCAN", "program": "dft", "known_error": "On compounds of Ce, Yb and the actinides in our tests, it told rightly whether a magnet has a net moment or is an antiferromagnet in 29 of 41, and gave moments to 30 of 43 that have no magnetic order."}, "notes": ["The moments are spins alone, and a site's is that within a sphere whose radius is about 0.4 of its atom's shortest bond.", "A label such as S1 counts that element's sites, in the structure's order.", "The values with spin–orbit coupling rest on a further run, with no atom moved and the spins started along c. All the others leave it out. A small change in an actinide's spin doesn't show that the coupling matters little.", "A partly filled 5f shell has several states in r²SCAN, and a calculation can end in one that is up to 0.1 eV per atom above the lowest, with another gap and another ranking of the magnetic orders.", "The moments on neptunium are the spins alone, without the orbital moment, which opposes the spin and is usually as large or larger. The real moments on neptunium, and their order, may be quite different, or they may vanish.", "r²SCAN puts the filled 5f levels of neptunium too high and the empty ones too low, so the real gap may be much wider than r²SCAN's.", "With spin–orbit coupling a gap in r²SCAN is usually too narrow, so it needn't be nearer the real one than the gap without."], "caution": "Some of these results are doubtful; see the notes after them.", "structure": {"cell": {"a": 6.975, "b": 8.046, "c": 6.875, "beta": 110.12}, "sites": [["Na", "2e", 0, 0.1112, 0.25], ["Na", "2e", 0, 0.6288, 0.25], ["Na", "2f", 0.5, 0.8805, 0.25], ["Np", "2f", 0.5, 0.3664, 0.25], ["S", "4g", 0.2622, 0.1471, 0.0248], ["S", "4g", 0.2831, 0.3931, 0.4986]], "relaxed_in": "r²SCAN", "starting_structure": "a calculated one from the Alexandria database"}, "values": {"magnetic_order": "antiferromagnetic", "kind_of_order_is_decided_in_this_method": true, "net_moment_μB_per_formula_unit": 0.0, "site_moments_μB": {"Np": [2.39, -2.39], "S1": [0.12, -0.12], "S2": [0.14, -0.14]}, "with_spin_orbit": {"sizes_of_spin_moments_μB": {"Np": 2.19}}, "without_it_on_the_same_k_points": {"sizes_of_spin_moments_μB": {"Np": 2.39}}}, "ground_state": {"method": "r²SCAN", "program": "dft", "energy_above_hull_meV_per_atom": 34}, "notes_on_the_results": {"notes": ["By their coarse meshes of k-points, the list's energies can be several meV off.", "Spins are parallel out to 6.87 Å, and opposed in all of the Np–Np pairs at 6.97 Å and in all at 7.93 Å. The spins form alternating (100) layers, 6.5 Å apart.", "This is the lowest state found from 12 collinear starts. The list's distances and energies, per Np, are from rougher runs with fewer k-points, on the structure relaxed from parallel spins. With the full k-points, and relaxed only where that promised a gain, this state lies 1.0 meV per Np below parallel spins. Relaxing this order promised next to no gain, so its structure is the one to which the parallel start relaxed. The list leaves out further states, from +78 up.", "The ground state's band edges weren't searched for again with spin–orbit coupling, so its gap with that may be too wide."]}}